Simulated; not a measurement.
{"formula": "RuAl", "space_group": "Pm-3m", "property": "the elastic constants, and the bulk, shear and Young's moduli, in a hybrid", "method": {"name": "small strains in a hybrid, starting from the crystal as relaxed in B3LYP", "program": "dft", "run_in": "B3LYP", "as_run": ["The DFT code strained the relaxed crystal in B3LYP. Its stresses are corrected for a coarse k-mesh by runs of r²SCAN. r²SCAN has next to no gap there, so that correction is rough. With unscreened exchange a metal's shear constants may be further off."], "in_general": "The crystal is strained slightly along each independent direction, in the hybrid that relaxed it and its own magnetic order. Each cell's atoms are relaxed on a coarse k-mesh, and r²SCAN's change of stress on a fine one corrects for that, except in a magnetic or correlated insulator, or where a strain nearly closes r²SCAN's gap. The moduli are Hill's means at 0 K. The DFT code relaxes the crystal and each strained cell's atoms, and gives the stresses. Our own scripts combine them and fit the constants."}, "caution": "Some of these results are doubtful; see the notes after them.", "values": {"bulk_modulus_in_GPa": 206, "shear_modulus_in_GPa": 92, "Young's_modulus_in_GPa": 241}, "structure": {"cell": {"a": 3.002}, "sites": [["Ru", "1a", 0, 0, 0], ["Al", "1b", 0.5, 0.5, 0.5]], "relaxed_in": "B3LYP", "starting_structure": "a measured one from the Crystallography Open Database"}, "notes_on_the_results": {"notes": ["The DFT code strained the relaxed crystal in B3LYP. Its stresses are corrected for a coarse k-mesh by runs of r²SCAN. r²SCAN has next to no gap there, so that correction is rough. With unscreened exchange a metal's shear constants may be further off.", "Elastic constants in GPa (atoms relaxed under strains of about 2%): C₁₁ = 314, C₁₂ = 153, C₄₄ = 101.", "A polycrystal, by Hill's mean: bulk modulus 206 GPa, shear modulus 92.4 GPa, Young's modulus 241 GPa, Poisson's ratio 0.31.", "With 2,000 k-points on the coarse mesh in place of 1,458, the bulk and shear moduli are 207 and 101 GPa, and single strains' stiffnesses move by up to 11%.", "Held at the hybrid's lattice and not its own, and with its atoms relaxed, r²SCAN gives a bulk modulus of 204 GPa and a shear modulus of 109 GPa."], "on_the_method": {"caveats": ["With 2,000 k-points on the coarse mesh in place of 1,458, the bulk and shear moduli are 207 and 101 GPa, and single strains' stiffnesses move by up to 11%."]}}, "run_times": {"this_calculation": ["r²SCAN relaxation in a fixed cell for the elastic constants (2 atoms, 27×27×27 k-mesh, 1 step): 5 s on 4 vCPUs (AMD EPYC).", "r²SCAN relaxation in a fixed cell for the elastic constants, 2 runs (2 atoms, 27×27×27 k-mesh, 1 step): 6 to 8 s each on 16 vCPUs (AMD EPYC).", "B3LYP relaxation in a fixed cell for the elastic constants, 2 runs (2 atoms, 1,458 k-points, 1 step): 20 to 35 s each on 16 vCPUs (AMD EPYC).", "r²SCAN single point for the elastic constants, 6 runs (2 atoms): from 2 s (1,458 k-points) to 24 s (27×27×27 k-mesh) on 4 vCPUs, summing to 52 s.", "B3LYP single point for the elastic constants, 2 runs (2 atoms, 2,000 k-points): 37 to 84 s each on 16 vCPUs.", "Together these used 54 vCPU-minutes."]}}